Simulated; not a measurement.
{"formula": "CaMg3", "space_group": "P6_3/mmc", "property": "orbital make-up of the electronic states", "method": {"name": "r²SCAN, with Löwdin's projections of the states", "program": "our DFT code", "known_error": "In our tests on 61 crystals, our DFT code and VASP agreed within 0.05 eV on a centre and 1 point on a share nine times in ten, but another choice of orbitals often changes a share by 10 to 60% of itself, and typically moves a centre by 0.1 eV, or by 0.3 for an early metal's d and 0.7 for a metal's p."}, "notes": ["Our DFT code projects the states on free atoms' orbitals, made orthogonal by Löwdin's method, and our own script averages over energy, so counts and shares are approximate.", "Densities of states are of both spins, and are converged to about 5%, except beside narrow peaks and in dips. Those at the Fermi level are averaged over about 0.1 eV, so beside a steep edge they take in its tail.", "The empty d shell of Ca is projected on for the shares, and not for the counts.", "The d shell of Ca is wide enough to take in part of the neighbours' states, so its weight at the Fermi level can be too high."], "caution": "Some of these results are doubtful; see the notes after them.", "structure": {"cell": {"a": 6.853, "c": 5.283}, "sites": [["Ca", "2c", "1/3", "2/3", 0.25], ["Mg", "6h", 0.8422, 0.6844, 0.25]], "relaxed_in": "r²SCAN", "starting_structure": "a calculated one from the Materials Project"}, "values": {"states_at_the_fermi_level_per_eV_per_atom": 0.51, "mean_states_per_eV_per_atom_in_ranges_from_the_fermi_level": {"−1.5 to 0 eV": 0.5, "−0.3 to 0 eV": 0.56, "0 to 0.3 eV": 0.51, "0 to 1.5 eV": 0.56}, "shares_at_the_fermi_level_percent": {"Ca 3d": 39, "the rest": 61}, "states_at_the_fermi_level_per_eV_per_atom_of_its_element": {"Ca 3d": 0.8}}, "ground_state": {"method": "r²SCAN", "program": "our DFT code", "energy_above_hull_meV_per_atom": 53, "magnetic_order": "none"}, "notes_on_the_results": {"notes": ["This analysis names no shell of its elements.", "Within 1.5 eV of the Fermi level the density of states, per eV and atom and averaged over about 0.1 eV, is highest (0.68) at +0.40 eV. Within 1.5 eV of the Fermi level it is lowest (0.39) at −1.35 eV.", "The rest of the states lies in shells that aren't named, such as most elements' outer s, or in no orbital, as between the atoms. At the Fermi level it is so large that the named shells are a poor description. Most metals' empty p shells aren't projected on, so their neighbours' counts and shares take in part of that weight.", "The remaining notes are on the crystal's structure and ground state.", "Another structure of this formula, one from the Materials Project in space group Fm-3m, lies 9 meV per atom below the crystal."]}, "run_times": {"this_property": ["Our DFT code, r²SCAN single point with density of states (8 atoms, 252 k-points, 1,573-point k-mesh for the density of states): 40 s on 4 vCPUs (Intel Xeon)."]}}